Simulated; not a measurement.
{"formula": "Cs3Ce3MnS8", "space_group": "R-3m", "property": "Bader charges", "method": {"name": "r²SCAN+rVV10, with Bader's analysis of the density", "program": "our DFT code", "known_error": "In our tests on over 100 crystals, our DFT code's and VASP's mean charges of an element differed by 0.01 e in the median, and by about 0.3 e at most, in perchlorates, where our DFT code's match a calculation with all the electrons."}, "notes": ["A Bader charge is not an oxidation state: in a salt it's usually smaller, and in an alloy it also counts how the atoms share the space.", "Our own script averages the atoms' charges, and gives any maximum of the density on a bond between two like atoms of a non-metal or metalloid to those atoms.", "Electrons between the atoms, as in an electride, count as an atom's unless the density has a maximum there.", "The remaining notes are on the crystal's structure and ground state.", "r²SCAN leaves the 4f electron of trivalent Ce at the Fermi level, which can make an insulator a metal. A partly filled 4f shell has several states in r²SCAN, and a calculation can end in one that is up to 0.1 eV per atom above the lowest.", "Without a U, r²SCAN+rVV10 can turn an insulating sulfide or selenide with moments into a metal, as r²SCAN did GaV₄S₈ in our tests, though most such metals had no gap in HSE06 either.", "r²SCAN+rVV10 can give a metal moments that are too large, or that the real one lacks, and can choose the wrong order."], "structure": {"cell": {"a": 8.105, "c": 24.298}, "sites": [["Cs", "9d", 0.5, 0, 0.5], ["Ce", "9e", 0.5, 0, 0], ["Mn", "3a", 0, 0, 0], ["S", "6c", 0, 0, 0.2712], ["S", "18h", 0.1627, 0.8373, 0.0582]], "relaxed_in": "r²SCAN+rVV10", "starting_structure": "a calculated one from the Alexandria database"}, "values": {"mean_charges_e": {"Cs": 0.81, "Ce": 1.96, "Mn": 1.3, "S": -1.2}, "mean_basin_volumes_Å3": {"Cs": 36.9, "Ce": 19.1, "Mn": 12.8, "S": 32.7}}, "ground_state": {"method": "r²SCAN+rVV10", "program": "our DFT code", "energy_above_hull_meV_per_atom": 72, "magnetic_order": "ferromagnetic"}, "notes_on_the_results": {"notes": ["The basins leave out 4% of the cell, where the density is under 0.001 electrons per bohr³.", "The remaining notes are on the crystal's structure and ground state.", "The ground state's Fermi level lies less than 0.1 eV below a gap of about 0.4 eV, with 2 holes between them for every 15 atoms."]}, "run_times": {"this_property": ["Our DFT code, r²SCAN+rVV10 single point with Bader charges (15 atoms, 200 k-points, spin-polarised): 2.0 min on 16 vCPUs (Intel Xeon)."]}}